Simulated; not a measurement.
{"formula": "Ca2LaInN", "space_group": "P4/mmm", "property": "plasma frequency and Fermi velocity", "method": {"name": "r²SCAN+rVV10", "program": "The DFT code and BoltzTraP2 26.3.1", "known_error": "In our tests on 28 metals, its plasma frequencies missed the measured ones by 13% in the median and were mostly too high, most of all in the magnets Fe and FeSn, at 1.7 and 2.6 times the measured."}, "notes": ["BoltzTraP2 interpolated the bands from 168 irreducible k-points. The sums over the Fermi surface are at 300 K, without spin–orbit coupling. The plasma frequency is Drude's, unscreened. All electrons are taken to have one mean free path λ, which isn't calculated. Correlations that make electrons heavier are left out.", "These are the figures of the magnetic order that is given, and can change much with that order."], "caution": "The crystal's structure or ground state is in some doubt; see the notes after the results.", "structure": {"cell": {"a": 4.957, "c": 5.034}, "sites": [["Ca", "2e", 0, 0.5, 0.5], ["La", "1a", 0, 0, 0], ["In", "1c", 0.5, 0.5, 0], ["N", "1b", 0, 0, 0.5]], "relaxed_in": "r²SCAN+rVV10", "starting_structure": "a calculated one from the Alexandria database"}, "values": {"plasma_frequency_eV": 2.9, "rms_fermi_velocity_1e5_m_per_s": 3.45, "resistivity_times_mean_free_path_1e-16_ohm_m2": 23.0, "lowest_plasma_frequency_eV": 2.76, "highest_plasma_frequency_eV": 2.96, "resistivity_times_mean_free_path_along_best_axis_1e-16_ohm_m2": 21.0, "resistivity_times_mean_free_path_along_worst_axis_1e-16_ohm_m2": 24.1, "spin_polarisation_of_current_percent": -20}, "ground_state": {"method": "r²SCAN+rVV10", "program": "dft", "energy_above_hull_meV_per_atom": 12, "magnetic_order": "ferromagnetic"}, "notes_on_the_results": {"notes": ["The plasma frequency is 2.96 eV in the ab plane and 2.76 along c, with a root mean square of 2.90.", "The resistivity times λ is 24.1 × 10⁻¹⁶ Ω m² in the ab plane and 21.0 along c, with a harmonic mean of 23.0.", "The mean plasma frequency is 1.83 eV for the majority spin and 2.25 eV for the minority spin, which add in squares. In these sums the two spins have 0.16 and 0.51 states per eV and atom, with root-mean-square velocities of 4.41 and 3.08 × 10⁵ m/s. With one relaxation time, the current's spin polarisation is 20%, in favour of the minority spin.", "The remaining notes are on the crystal's structure and ground state.", "DFT often gives a metal weak moments that the real one lacks, so this one's may not be real."]}, "run_times": {"this_property": ["r²SCAN+rVV10 single point with band energies, 3 runs (5 atoms, 686 k-points, spin-polarised): from 11 s (bands at 168 k-points) to 13 s (bands at 70 k-points) on 16 vCPUs (AMD EPYC), summing to 36 s.", "BoltzTraP2, band interpolation and Boltzmann transport, 2 runs (5 atoms, 6 bands): 7 s (70 irreducible k-points) and 7 s (168 irreducible k-points) on 4 vCPUs (AMD EPYC).", "Together these used 11 vCPU-minutes."]}}